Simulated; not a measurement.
{"material": "amorphous Si₆₆La₂₉Sr₅ oxide", "family": "silicate glasses and oxynitrides", "design": {"base": "Si", "second": "Sr", "second_percent": 5, "third": "La", "third_percent": 29, "fourth": null, "fourth_percent": 0, "nitrogen": 0}, "nominal_atomic_percent": {"La": 10.34, "O": 64.35, "Si": 23.53, "Sr": 1.78}, "method": "One cell of this glass, which learned potentials quenched from the melt and DFT then relaxed. One cell's values scatter about the glass's. Springs kept the hot anions from pairing. So fast a quench leaves more disorder than a real glass has, and the composition may really crystallise or unmix. VASP then calculated the cells in r²SCAN+rVV10 at one k-point, without spin. A cell counts as relaxed if no force is over 0.15 eV/Å. A learned potential proposes how the ions follow a strain or a field, and directions in which it slides are pinned. That can leave one cell's modulus a fifth too high. The moduli are Voigt's averages, an upper bound. Neighbours are counted within 1.32 times the cation's usual distance to its three nearest anions, and their means are over the cations. The mean bond length averages each kind of bond's median. The formation energy is from the elements' crystals and molecules, whose runs had their own cutoff and k-meshes, with no correction. The electrons' responses are plain r²SCAN's. The spectrum is of independent electrons on a finer mesh, with the empty bands raised by HSE06's shift. Tauc's line is fitted where α is 30,000 to 200,000 per cm, and no gap is given where it ends well below the cells' lowest transitions. The index is at 633 nm, from ε∞ in a finite field, with that spectrum's dispersion.", "check_against_measurements": {"summary": "Against measurements on dense films and bulk glasses of oxides and oxynitrides, this method's mean error, and its root-mean-square error in a change, were: density 1% low and 5% (45 cases); Young's modulus 18% low and 21% (29 cases); index 1% high and 3% (34 cases); dielectric constant κ 3% low and 37% (76 cases); Tauc gap 13% low and 23% (31 cases, and 1 with no value). Over amorphous materials of all sorts, they were 1% high and 2% for 50 bond lengths, and 1% high and 13% for 53 coordination numbers. No formation energy or thermal conductivity was compared.", "properties": {"density": {"bar": "met", "least_change_taken_as_resolved": "12%"}, "Young's modulus": {"bar": "missed, with an error in a change of 21% (23% among films), against a bar of 11% and 64% for predicting no change", "least_change_taken_as_resolved": "26%"}, "refractive index": {"bar": "missed, with an error in a change of 4.1% among films, against a bar of 3.5% and 19% for predicting no change", "least_change_taken_as_resolved": "7%"}, "dielectric constant κ": {"bar": "missed, with an error in a change of 37% (45% among films), against a bar of 15% and 90% for predicting no change", "least_change_taken_as_resolved": "45%"}, "Tauc gap": {"bar": "missed, with an error in a change of 23%, against a bar of 9% and 39% for predicting no change", "least_change_taken_as_resolved": "26%"}, "mean bond length": {"bar": "missed, with an error in a change of 2.7% among films, against a bar of 2% and 22% for predicting no change", "least_change_taken_as_resolved": "4%"}, "mean coordination number": {"bar": "missed, with an error in a change of 13% (15% among films), against a bar of 10% and 69% for predicting no change", "least_change_taken_as_resolved": "17%"}}}, "atoms_in_the_cell": {"La": 10, "O": 63, "Si": 23, "Sr": 2}, "density_g_per_cm3": 3.823, "youngs_modulus_gpa": 83.63, "mean_coordination": 5.114, "mean_bond_length_angstrom": 2.07, "formation_energy_ev_per_atom": -3.248, "static_dielectric_constant": 10.27, "refractive_index": 1.691, "tauc_gap_ev": 6.724, "bulk_modulus_gpa": 67.666, "shear_modulus_gpa": 32.314, "electronic_dielectric_constant": 2.818, "hse06_gap_between_levels_at_gamma_ev": 5.806, "failures": [], "structure_from_the_learned_potential": {"cubic_cell_side_angstrom": 11.181, "positions_angstrom": {"La": [[4.356, 2.76, 9.485], [1.087, 1.346, 7.228], [10.954, 9.93, 4.55], [5.463, 10.961, 2.177], [8.422, 2.56, 8.055], [5.611, 8.139, 7.351], [10.598, 5.411, 3.029], [0.658, 3.872, 10.746], [2.949, 10.297, 9.77], [3.258, 3.496, 3.987]], "O": [[6.55, 0.997, 9.295], [5.15, 5.024, 5.032], [7.226, 9.418, 5.399], [1.645, 8.41, 0.233], [0.78, 1.078, 4.718], [2.631, 2.993, 0.264], [7.368, 1.185, 6.14], [6.851, 6.448, 0.349], [7.179, 3.992, 1.404], [0.327, 10.75, 9.004], [8.397, 0.034, 4.267], [8.465, 6.149, 2.31], [5.188, 2.798, 5.574], [2.297, 7.868, 2.735], [9.822, 2.32, 3.806], [9.214, 8.423, 3.824], [6.947, 7.07, 4.648], [10.556, 5.442, 5.28], [0.629, 7.951, 7.519], [4.394, 7.444, 4.395], [9.558, 10.619, 6.416], [2.215, 3.283, 6.126], [1.29, 10.206, 6.402], [0.9, 3.642, 3.629], [2.853, 1.004, 8.663], [1.073, 10.035, 2.238], [8.605, 4.77, 6.953], [1.938, 8.046, 5.234], [10.304, 8.023, 10.622], [2.479, 5.653, 3.987], [7.251, 10.718, 0.367], [5.259, 4.624, 10.379], [1.835, 0.461, 0.486], [8.062, 7.411, 7.635], [1.165, 6.486, 9.697], [5.16, 9.943, 8.995], [3.203, 8.691, 7.6], [4.145, 4.372, 7.458], [10.762, 2.062, 9.517], [8.036, 2.174, 10.851], [8.019, 1.664, 2.136], [10.782, 5.478, 7.962], [4.324, 0.979, 0.029], [6.251, 5.71, 7.006], [3.659, 9.692, 1.311], [7.269, 10.316, 7.561], [3.544, 1.621, 2.428], [0.649, 1.718, 2.127], [5.095, 0.611, 7.084], [5.769, 5.799, 2.66], [5.626, 7.116, 9.314], [10.559, 0.083, 0.265], [1.998, 3.703, 8.736], [7.597, 5.318, 9.285], [6.818, 9.014, 2.779], [10.437, 3.092, 6.828], [8.961, 0.165, 9.531], [2.071, 5.843, 7.197], [5.436, 0.492, 4.382], [9.811, 3.595, 1.113], [6.387, 3.298, 7.629], [10.172, 11.174, 2.595], [0.38, 6.075, 0.894]], "Si": [[10.225, 4.678, 6.609], [8.015, 10.79, 5.92], [7.697, 5.879, 7.75], [7.094, 5.584, 1.715], [3.048, 1.543, 0.897], [1.889, 8.762, 6.719], [0.432, 0.228, 1.504], [9.045, 1.017, 3.207], [2.536, 4.286, 7.33], [0.884, 6.45, 8.097], [6.219, 5.861, 10.109], [0.484, 7.286, 11.003], [7.611, 8.495, 4.092], [5.986, 11.05, 8.226], [5.738, 1.281, 5.718], [5.517, 4.229, 6.549], [2.788, 7.189, 4.12], [0.28, 2.177, 3.665], [2.257, 9.029, 1.638], [7.665, 0.612, 10.481], [10.579, 0.502, 9.896], [8.358, 2.932, 1.106], [5.593, 6.335, 4.179]], "Sr": [[9.628, 9.066, 8.368], [8.482, 8.503, 1.077]]}}, "structure_relaxed_by_dft": {"cubic_cell_side_angstrom": 11.181, "positions_angstrom": {"La": [[4.355, 2.755, 9.48], [1.101, 1.345, 7.224], [10.958, 9.937, 4.558], [5.464, 10.948, 2.172], [8.425, 2.561, 8.048], [5.611, 8.143, 7.347], [10.573, 5.384, 3.02], [0.665, 3.874, 10.756], [2.951, 10.294, 9.777], [3.278, 3.484, 3.982]], "O": [[6.543, 1.008, 9.296], [5.166, 5.021, 5.024], [7.235, 9.421, 5.416], [1.639, 8.406, 0.237], [0.783, 1.083, 4.718], [2.635, 2.986, 0.262], [7.37, 1.191, 6.129], [6.844, 6.457, 0.341], [7.17, 4.002, 1.42], [0.332, 10.759, 8.994], [8.413, 0.033, 4.277], [8.456, 6.168, 2.313], [5.194, 2.797, 5.566], [2.288, 7.857, 2.745], [9.828, 2.328, 3.808], [9.235, 8.426, 3.869], [6.948, 7.076, 4.659], [10.564, 5.449, 5.279], [0.63, 7.956, 7.528], [4.391, 7.456, 4.421], [9.573, 10.634, 6.424], [2.219, 3.277, 6.125], [1.297, 10.215, 6.403], [0.919, 3.642, 3.61], [2.867, 0.988, 8.658], [1.06, 10.023, 2.235], [8.604, 4.777, 6.949], [1.927, 8.042, 5.24], [10.3, 8.03, 10.609], [2.507, 5.643, 4.008], [7.257, 10.728, 0.366], [5.253, 4.612, 10.39], [1.829, 0.451, 0.489], [8.06, 7.416, 7.648], [1.167, 6.486, 9.698], [5.166, 9.947, 8.996], [3.204, 8.691, 7.604], [4.149, 4.364, 7.452], [10.762, 2.075, 9.532], [8.028, 2.184, 10.856], [8.012, 1.674, 2.148], [10.78, 5.477, 7.963], [4.32, 0.967, 0.024], [6.251, 5.711, 7.001], [3.657, 9.681, 1.326], [7.283, 10.337, 7.562], [3.539, 1.614, 2.429], [0.641, 1.713, 2.118], [5.102, 0.608, 7.076], [5.759, 5.824, 2.657], [5.615, 7.095, 9.294], [10.55, 0.069, 0.255], [1.999, 3.699, 8.736], [7.594, 5.308, 9.287], [6.841, 9.023, 2.791], [10.431, 3.091, 6.833], [8.959, 0.191, 9.514], [2.069, 5.841, 7.194], [5.437, 0.477, 4.379], [9.809, 3.598, 1.118], [6.397, 3.3, 7.623], [10.168, 11.176, 2.585], [0.358, 6.078, 0.895]], "Si": [[10.222, 4.68, 6.607], [8.026, 10.797, 5.929], [7.694, 5.879, 7.753], [7.085, 5.602, 1.713], [3.043, 1.534, 0.895], [1.886, 8.766, 6.724], [0.417, 0.217, 1.501], [9.047, 1.02, 3.211], [2.54, 4.285, 7.33], [0.882, 6.447, 8.098], [6.21, 5.852, 10.108], [0.479, 7.287, 10.999], [7.626, 8.497, 4.108], [5.99, 11.057, 8.227], [5.743, 1.277, 5.709], [5.521, 4.231, 6.546], [2.784, 7.186, 4.133], [0.287, 2.181, 3.658], [2.25, 9.017, 1.643], [7.665, 0.623, 10.475], [10.579, 0.507, 9.89], [8.349, 2.94, 1.111], [5.592, 6.345, 4.183]], "Sr": [[9.631, 9.069, 8.354], [8.481, 8.524, 1.054]]}}, "run_times": ["melt and quench on the learned potential PET-MAD-S 1.6 (with VASP's single points, to correct its pressure), 6 runs (96 to 98 atoms): 2,840 to 5,039 s each on 4 vCPUs (Intel Xeon).", "r²SCAN+rVV10 relaxation in VASP, 6 runs (96 to 98 atoms): 412 to 1,825 s each on 16 vCPUs (AMD EPYC, Intel Xeon).", "r²SCAN response to a field in VASP, 4 runs (96 to 98 atoms): 1,214 to 3,064 s each on 16 vCPUs (AMD EPYC, Intel Xeon).", "r²SCAN response to a field in VASP (again, by damped steps, as the Born charges had missed their sum rule) (98 atoms): 2,346 s on 16 vCPUs (AMD EPYC).", "r²SCAN+rVV10 force constants in VASP, 4 runs (96 to 98 atoms): 666 to 1,267 s each on 16 vCPUs (AMD EPYC).", "r²SCAN+rVV10 elastic constants in VASP, 6 runs (96 to 98 atoms): 1,026 to 1,507 s each on 16 vCPUs (AMD EPYC, Intel Xeon).", "HSE06 levels in VASP, 4 runs (96 to 98 atoms): 224 to 400 s each on 16 vCPUs (AMD EPYC, Intel Xeon).", "r²SCAN optical spectrum in VASP, 4 runs (96 to 98 atoms): 581 to 1,095 s each on 16 vCPUs (AMD EPYC, Intel Xeon)."]}